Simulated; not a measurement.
{"formula": "LiIrGe", "space_group": "P4/nmm", "property": "band gap", "method": {"name": "HSE06, without phonons or spin–orbit coupling", "program": "dft", "known_error": "In our tests HSE06 closed several narrow gaps, of up to 0.3 eV, and an optical one of 0.75 eV. A zero can also be false where the real crystal has a lower symmetry."}, "values": {"band_gap_eV": 0.0, "band_gap_with_spin_orbit_eV": null}, "structure": {"origin_choice": 2, "cell": {"a": 4.045, "c": 6.145}, "sites": [["Li", "2c", 0.25, 0.25, 0.3234], ["Ir", "2a", 0.75, 0.25, 0], ["Ge", "2c", 0.25, 0.25, 0.7704]], "relaxed_in": "r²SCAN", "starting_structure": "a calculated one from the Alexandria database"}, "ground_state": {"method": "r²SCAN", "program": "dft", "energy_above_hull_meV_per_atom": 0, "band_gap_eV": 0.0, "band_gap_with_spin_orbit_eV": 0.0, "magnetic_order": "none"}, "notes_on_the_results": {"notes": ["HSE06 with spin–orbit coupling wasn't run, since so plain a metal would have no gap with it either."]}, "run_times": {"this_property": ["HSE06 single point with band energies (6 atoms, 245 k-points, bands at 6 k-points): 23 s on 16 vCPUs (Intel Xeon)."]}}